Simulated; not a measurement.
{"formula": "KTlHg2F8", "space_group": "P2/m", "property": "refractive index and optical absorption", "method": {"name": "r²SCAN by independent particles, moved to HSE06's gap, without excitons, local fields, phonons or spin–orbit coupling", "program": "dft", "known_error": "In our tests on 54 crystals with direct gaps over 1.2 eV, it missed the refractive index measured below the gap by 3% on average, while Abbe numbers were about a quarter too high, and absorption near the edge was often only half the measured."}, "notes": ["If p, d or f levels of Tl and Hg form a band edge, spin–orbit coupling mixes them, which can brighten a weak or forbidden transition, though not one that parity forbids, and can shrink the spread between polarisations.", "The onsets share the error of HSE06's gap. In our tests on 150 semiconductors to which it gave 1 to 4 eV, HSE06 missed the measured gap by 0.3 eV on average, and was up to about 1 eV too narrow in ionic ones.", "The remaining notes are on the crystal's structure and ground state.", "The gap of a halide in r²SCAN is typically 25 to 35% too narrow, by our tests."], "caution": "Some of these results are doubtful; see the notes after them.", "values": {"refractive_index_at_long_wavelengths": 1.67, "electronic_permittivity": 2.79, "refractive_index_at_589_nm": 1.7, "refractive_index_at_589_nm_by_polarisation": {"along b": 1.66, "at 32° from a": 1.7, "at 37° from c": 1.75}, "birefringence_at_long_wavelengths": 0.085, "birefringence_at_589_nm": 0.088, "abbe_number": 30, "onset_of_direct_absorption_at_1_per_μm_eV": 3.75, "onset_above_band_gap_eV": 0.42, "onset_of_direct_absorption_at_10_per_μm_eV": 5.0, "direct_absorption_at_589_nm_per_μm": 0, "efficiency_of_an_ideal_solar_cell_0.5_μm_thick_by_direct_absorption_percent": 0.4}, "structure": {"cell": {"a": 5.609, "b": 4.231, "c": 7.804, "beta": 94.79}, "sites": [["K", "1a", 0, 0, 0], ["Tl", "1c", 0, 0, 0.5], ["Hg", "2n", 0.486, 0.5, 0.7501], ["F", "2m", 0.2506, 0, 0.3106], ["F", "2m", 0.2508, 0, 0.7332], ["F", "2n", 0.2327, 0.5, 0.5257], ["F", "2n", 0.2692, 0.5, 0.0344]], "relaxed_in": "r²SCAN", "starting_structure": "a calculated one from the Alexandria database"}, "ground_state": {"method": "r²SCAN", "program": "dft", "energy_above_hull_meV_per_atom": 32, "magnetic_order": "none"}, "notes_on_the_results": {"notes": ["Every transition is moved up by 1.19 eV, which makes the least direct gap 3.62 eV, as in HSE06. The band gap in HSE06 is 3.33 eV, and without phonons nothing is absorbed between the two.", "The transition across r²SCAN's least direct gap, at Γ, is forbidden or nearly so: its Kane energy 2|p|²/m is under 0.01 eV. The first transition at that point whose mean Kane energy is 1 eV or more lies 1.16 eV higher.", "Some polarisation reaches 1 per μm at 3.70 eV, and at 4.26 eV all of them do, a spread of 0.56 eV. The first polarisation lies along b and the last at 42° from a, 90° apart.", "Up to 11 eV, the mean ε₂, smoothed by 0.1 eV, has peaks of 1.8 at 6.8 eV and 2.3 at 8.4 eV.", "Spin–orbit coupling, which is left out, narrows the least direct gap by 0.09 eV, and may move the onsets by as much."]}, "run_times": {"this_property": ["HSE06 single point with band energies (12 atoms, 48 k-points, bands at 5 k-points): 20 s on 16 vCPUs (Intel Xeon).", "r²SCAN single point with independent-particle optics (12 atoms, 90 k-points, 45-point k-mesh for the optics, 98 bands, k·p interpolation between the k-points): 36 s on 4 vCPUs (Intel Xeon).", "r²SCAN single point with independent-particle optics (12 atoms, 90 k-points, 1 k-point for the optics, 19 empty bands): 25 s on 4 vCPUs (Intel Xeon).", "Together these used 9.4 vCPU-minutes."]}}